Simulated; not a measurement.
{"formula": "Al2O3", "space_group": "R-3c", "property": "a dopant's or impurity's charge states, levels and formation energy", "of": {"defect": "Sr on Al's site"}, "series": ["Guests on Al's site in Al2O3 (R-3c)", "Sr on Al's site in different crystals"], "results": {"r²SCAN": {"method": {"name": "r²SCAN supercell at one k-point, searched from several starting structures in PBEsol, corrected for its size, and set against HSE06's band edges, with the energies of the states that are stable or nearly so from a larger supercell of 190 atoms", "program": "VASP 6.6.1 for the supercells and the alignment of the band edges, and our DFT code for the host's permittivities, gap in HSE06 and competing phases, with our own scripts for the search, the relaxations and the size correction", "known_error": "As it's run here, 23 levels of single acceptors were 0.20 eV from measured ones on average, or 48% of their mean depth, and mostly too deep. It gave no value for 1 more, which may be the harder ones. The tests of the method as it's run here weren't blind: the calculation, and our rules for which values count, were refined after results on those cases had been seen, though nothing was fitted to them. With earlier builds and no larger supercell, a blind test missed our pass mark on 15 acceptors, whose depths were 0.20 eV from measured ones on average (75% of the mean depth), and mostly too large. Localised holes have come out as much as 0.8 eV too deep, which for Zn in Ga₂O₃ was 108% of the measured depth. Formation energies were checked only for 8 interstitial 3d metals in Si, and were 0.43 eV (16%) from measured ones on average, and mostly too low.", "formation_energies": "They are VASP's, all lowered by 0.05 eV, which is our DFT code's difference from it on single points at a charge of −1, each with its own elements. That is because VASP's PAW files here are lighter."}, "values": {"host_band_gap_in_HSE06_eV": 8.11, "stable_charges": [0, -1], "further_charges_may_be_stable": true, "transition_levels": [{"charges": "0/-1", "rests_on": "the carrier's orbital in the distorted cell without it, which avoids self-interaction", "above_valence_band_eV": 2.16, "below_conduction_band_eV": 5.95, "kind": "hole localised at the defect"}], "formation_energy_with_fermi_level_at_valence_band_top_eV": {"0": 5.86, "-1": 8.02}, "formation_energy_with_fermi_level_in_mid_gap_eV": 3.97, "growth_for_these_energies": {"favours_the_defect": "most", "chemical_potentials_from_elements_at_0_K_eV": {"Sr": -5.92, "Al": -6.62}, "in_equilibrium_with": ["O₂ gas at 1000 K and 1 bar", "solid SrAl₁₂O₁₉ from the Materials Project"]}, "unpaired_electrons": {"0": 1, "-1": 0}, "capture_of_a_carrier": {"charge_before": 0, "captures": "electron", "zero_phonon_line_eV": 5.95, "relaxation_energy_eV": 1.56, "mean_phonon_energy_meV": 90, "huang_rhys_factor": 17.3, "classical_barrier_to_nonradiative_capture_eV": 3.09, "emission_peak_if_radiative_eV": 4.39, "emission_width_at_300_K_eV": 0.91}}, "bader_charges": {"method": "Bader's partition of r²SCAN's density in our DFT code, on VASP's structures and spins, in units of e. They are usually much smaller than formal charges.", "by_the_cell's_charge": {"−1": {"guest": 1.51, "atom_that_it_replaces": 2.6, "nearest_neighbours": [{"element": "O", "count": 6, "mean_charge": -1.69, "in_the_perfect_crystal": -1.73}]}}}, "second_code": {"method": "Our DFT code repeated the stable states in r²SCAN as single points on VASP's structures and spins, with its own PAW files and its own energies of the elements. It then searched each for a lower electronic state, with the spin free and the atoms held. The structures, the band edges, any change in a larger supercell and any hydrogen-like estimate are taken from the first calculation, so those aren't checked. For a localised carrier only the closed shell at its structure was repeated, since its energy is taken from that.", "levels_above_valence_band": {"(0/−1)": {"VASP_eV": 2.16, "dft_eV": 2.14, "difference_as_percent_of_the_gap": -0.3}}, "formation_energy_from_the_elements_in_mid_gap": {"VASP_eV": 4.72, "dft_eV": 4.67, "difference_as_percent": -1.1}, "search_by_charge": {"−1": "It found no state more than 0.05 eV lower."}}}, "HSE06": {"method": {"name": "HSE06 supercell at one k-point, with the atoms relaxed from where r²SCAN left them after a search in PBEsol, and corrected for its size, with r²SCAN's changes of energy in a larger supercell of 190 atoms", "program": "Our DFT code, after the semilocal runs in VASP 6.6.1, with our own scripts for the search, the relaxations and the size correction", "known_error": "As it's run here, 22 levels of single acceptors were 0.12 eV from measured ones on average, or 29% of their mean depth. It gave no value for 2 more, which may be the harder ones. The tests of the method as it's run here weren't blind: the calculation, and our rules for which values count, were refined after results on those cases had been seen, though nothing was fitted to them. It usually binds a localised hole less deeply than the study in r²SCAN does."}, "values": {"host_band_gap_eV": 8.12, "stable_charges": [1, 0, -1], "further_charges_may_be_stable": true, "transition_levels": [{"charges": "+1/0", "above_valence_band_eV": 1.07, "below_conduction_band_eV": 7.05}, {"charges": "0/-1", "above_valence_band_eV": 1.27, "below_conduction_band_eV": 6.85}], "capture_of_a_carrier": {"charge_before": 0, "captures": "electron", "zero_phonon_line_eV": 6.85, "relaxation_energy_eV": 1.7, "mean_phonon_energy_meV": 90, "huang_rhys_factor": 18.8, "classical_barrier_to_nonradiative_capture_eV": 3.89, "emission_peak_if_radiative_eV": 5.15, "emission_width_at_300_K_eV": 0.95}}}, "DD-RSH-CAM": {"method": {"name": "DD-RSH-CAM supercell at one k-point, with the atoms relaxed from where r²SCAN left them after a search in PBEsol, and corrected for its size, with r²SCAN's changes of energy in a larger supercell of 190 atoms", "program": "Our DFT code, after the semilocal runs in VASP 6.6.1, with our own scripts for the search, the relaxations and the size correction", "known_error": "As it's run here, 20 levels of single acceptors were 0.53 eV from measured ones on average, or 122% of their mean depth, and mostly too deep. We count that as a miss. It gave no value for 4 more, which may be the harder ones. The tests of the method as it's run here weren't blind: the calculation, and our rules for which values count, were refined after results on those cases had been seen, though nothing was fitted to them. Localised holes have come out over 1 eV too deep, which for Li in MgO is over 150% of the measured depth."}, "values": {"host_band_gap_eV": 9.99, "stable_charges": [1, 0, -1], "further_charges_may_be_stable": true, "transition_levels": [{"charges": "+1/0", "above_valence_band_eV": 2.32, "below_conduction_band_eV": 7.67}, {"charges": "0/-1", "above_valence_band_eV": 2.51, "below_conduction_band_eV": 7.48}], "capture_of_a_carrier": {"charge_before": 0, "captures": "electron", "zero_phonon_line_eV": 7.48, "relaxation_energy_eV": 1.98, "mean_phonon_energy_meV": 93, "huang_rhys_factor": 21.3, "classical_barrier_to_nonradiative_capture_eV": 3.82, "emission_peak_if_radiative_eV": 5.5, "emission_width_at_300_K_eV": 1.04}}}}, "agreement": "The functionals r²SCAN, HSE06 and DD-RSH-CAM agree that this defect can turn negative (an acceptor level), but not on whether it can also turn positive (a donor level): in r²SCAN it is stable at a charge of 0 and −1; in HSE06 and DD-RSH-CAM at +1, 0 and −1. A level counts here however deep it is, and needn't dope the crystal. In r²SCAN a state at a disputed charge isn't counted, so that difference may not be real. Further charges may be stable in each. Of the levels that can be compared, (0/−1) differs most: r²SCAN, HSE06 and DD-RSH-CAM put it 27%, 16% and 25% of the way up their gaps, and differ by 11% of the gap. These results aren't independent: the hybrids start from r²SCAN's structures and spins, or from each other's, and try no other charge, and r²SCAN takes HSE06's band edges.", "formation_energy_from_the_elements_in_mid_gap": {"about": "The guest comes from its element at 0 K, and any atom that it replaces returns to its own, so no compound limits their chemical potentials. The Fermi level is in the middle of HSE06's gap, and each method has its own lowest charge there. The elements have r²SCAN's structures and magnetic orders in each method, but for weak moments and moves worth under 0.05 eV, and any change that r²SCAN found in a larger supercell is added in each. Unless it's noted otherwise, the r²SCAN and rev-vdW-DF2 values are VASP's, shifted by our DFT code's difference from it on single points in r²SCAN. The HSE06 value comes from the same code and supercells as its levels, with no dispersion forces. The rev-vdW-DF2 value comes from single points in VASP on r²SCAN's structures and spins, at each charge within 0.5 eV of the lowest in r²SCAN. HSE06's and rev-vdW-DF2's formation energies haven't been checked against measurements.", "r²SCAN": {"program": "VASP, shifted towards our DFT code", "charge": -1, "energy_eV": 4.67}, "HSE06": {"program": "our DFT code", "charge": -1, "energy_eV": 4.58, "by_charge_with_fermi_level_at_valence_band_top_eV": {"+1": 6.29, "0": 7.36, "−1": 8.63}}, "rev-vdW-DF2": {"program": "VASP, shifted towards our DFT code", "charge": -1, "energy_eV": 4.61}, "agreement": {"on_the_sign": "they agree", "spread_eV": 0.09, "spread_as_percent_of_the_mean_size": 2}}, "explaining_quantities": {"about": "These are for the first supercell, and the charges that came out stable, except those whose energy is only an estimate. Each functional relaxes from the last one's structure, and stops once it's predicted to gain under 8 meV more (16 in r²SCAN, after its first step), so distances may be a few hundredths of an Å off its own minimum, or still the last one's. One k-point can split bonds that should be equal, by as much as 6% for a soft centre in a narrow gap, and so a splitting of that size doesn't show a real distortion. A guest's move off its site may be false too. Orbitals are Kohn–Sham ones at the supercell's one k-point, which misses the band edges, and count from that functional's own valence-band top with no correction for the cell's charge, so they aren't transition levels. The nearest atoms needn't all be bonded.", "host_band_edges_on_r²SCAN's_structure_with_the_mean_potentials_aligned": {"r²SCAN": {"valence_band_top_eV": 0.0, "conduction_band_bottom_eV": 7.15}, "HSE06": {"valence_band_top_eV": -0.88, "conduction_band_bottom_eV": 7.23}}, "host_static_permittivity_in_r²SCAN_principal_values": [9.4, 9.4, 11.4], "r²SCAN": {"moments_and_shares": "within VASP's atomic spheres", "nearest_atoms_of_the_replaced_atom_Å": {"O": [1.86, 1.86, 1.86, 1.97, 1.97, 1.97]}, "by_charge": {"0": {"nearest_atoms_Å": {"O": [2.14, 2.15, 2.17, 2.43, 2.43, 2.48]}, "guest_off_its_site_Å": 0.51, "largest_move_of_a_host_atom_Å": 0.57, "percent_of_the_trapped_carrier_on_the_guest": 8}, "-1": {"nearest_atoms_Å": {"O": [2.14, 2.14, 2.14, 2.46, 2.46, 2.46]}, "guest_off_its_site_Å": 0.49, "largest_move_of_a_host_atom_Å": 0.46, "the_cell's_moment_μB": 0, "highest_filled_orbital": {"eV": 0.87, "percent_on_the_guest": 9}, "lowest_empty_orbital": {"eV": 8.2, "percent_on_the_guest": 2}}}}, "HSE06": {"moments_and_shares": "Hirshfeld's and Voronoi's, in our DFT code", "nearest_atoms_of_the_replaced_atom_Å": {"O": [1.86, 1.86, 1.86, 1.97, 1.97, 1.97]}, "by_charge": {"+1": {"nearest_atoms_Å": {"O": [2.15, 2.21, 2.21, 2.42, 2.45, 2.45]}, "guest_off_its_site_Å": 0.5, "largest_move_of_a_host_atom_Å": 0.56, "the_cell's_moment_μB": 2, "moment_on_the_guest_μB": 0.07, "highest_filled_orbital": {"eV": 0.32, "percent_on_the_guest": 4}, "lowest_empty_orbital": {"eV": 2.2, "percent_on_the_guest": 4}}, "0": {"nearest_atoms_Å": {"O": [2.13, 2.15, 2.18, 2.43, 2.44, 2.49]}, "guest_off_its_site_Å": 0.51, "largest_move_of_a_host_atom_Å": 0.59, "the_cell's_moment_μB": 1, "moment_on_the_guest_μB": 0.04, "highest_filled_orbital": {"eV": 0.57, "percent_on_the_guest": 4}, "lowest_empty_orbital": {"eV": 2.6, "percent_on_the_guest": 4}}, "-1": {"nearest_atoms_Å": {"O": [2.13, 2.13, 2.13, 2.44, 2.44, 2.44]}, "guest_off_its_site_Å": 0.48, "largest_move_of_a_host_atom_Å": 0.45, "the_cell's_moment_μB": 0, "highest_filled_orbital": {"eV": 0.77, "percent_on_the_guest": 5}, "lowest_empty_orbital": {"eV": 9.19, "percent_on_the_guest": 1}}}}, "DD-RSH-CAM": {"moments_and_shares": "Hirshfeld's and Voronoi's, in our DFT code", "nearest_atoms_of_the_replaced_atom_Å": {"O": [1.86, 1.86, 1.86, 1.97, 1.97, 1.97]}, "by_charge": {"+1": {"nearest_atoms_Å": {"O": [2.16, 2.22, 2.22, 2.42, 2.45, 2.46]}, "guest_off_its_site_Å": 0.5, "largest_move_of_a_host_atom_Å": 0.57, "the_cell's_moment_μB": 2, "moment_on_the_guest_μB": 0.06, "highest_filled_orbital": {"eV": 0.27, "percent_on_the_guest": 4}, "lowest_empty_orbital": {"eV": 4.84, "percent_on_the_guest": 5}}, "0": {"nearest_atoms_Å": {"O": [2.15, 2.17, 2.18, 2.43, 2.43, 2.5]}, "guest_off_its_site_Å": 0.5, "largest_move_of_a_host_atom_Å": 0.6, "the_cell's_moment_μB": 1, "moment_on_the_guest_μB": 0.03, "highest_filled_orbital": {"eV": 0.49, "percent_on_the_guest": 4}, "lowest_empty_orbital": {"eV": 5.32, "percent_on_the_guest": 4}}, "-1": {"nearest_atoms_Å": {"O": [2.14, 2.14, 2.14, 2.44, 2.44, 2.44]}, "guest_off_its_site_Å": 0.47, "largest_move_of_a_host_atom_Å": 0.44, "the_cell's_moment_μB": 0, "highest_filled_orbital": {"eV": 0.68, "percent_on_the_guest": 5}, "lowest_empty_orbital": {"eV": 11.15, "percent_on_the_guest": 1}}}}}, "structure": {"host": {"relaxed_in": "r²SCAN", "relaxed_by": "our DFT code", "cell": {"a": 4.759, "c": 12.996}, "sites": [["Al", "12c", 0, 0, 0.1481], ["O", "18e", 0.3064, 0, 0.25]], "starting_structure": "a measured one from the Crystallography Open Database"}, "defect_in_r²SCAN": {"supercell_vectors_Å": [[-4.759, -8.244, 0.0], [-9.519, 0.0, 0.0], [-4.759, -2.748, -8.664]], "the_16_nearest_atoms_from_the_guest_by_charge_Å": {"0": [["O", -2.1, 0.21, -0.36], ["O", 1.1, 1.82, -0.35], ["O", 0.92, -1.93, -0.38], ["O", -0.76, -1.29, 1.91], ["O", 1.51, 0.12, 1.91], ["O", -0.84, 1.38, 1.89], ["O", 1.56, -0.05, -2.39], ["O", -0.94, -1.25, -2.42], ["Al", -0.05, -2.73, 1.09], ["O", -0.75, 1.53, -2.42], ["Al", 2.35, 1.49, 1.03], ["Al", -2.44, 1.44, 1.01], ["Al", -0.03, 0.08, 3.03], ["O", -1.47, -2.65, -0.34], ["O", 3.03, 0.18, -0.33], ["Al", -2.51, -1.31, -1.19]], "-1": [["O", 1.14, 1.77, -0.38], ["O", -2.1, 0.11, -0.38], ["O", 0.96, -1.88, -0.38], ["O", 1.55, 0.06, 1.9], ["O", -0.83, 1.32, 1.91], ["O", -0.73, -1.37, 1.91], ["O", -0.9, -1.35, -2.43], ["O", -0.72, 1.45, -2.43], ["O", 1.62, -0.1, -2.43], ["Al", 0.03, -2.78, 1.0], ["Al", -2.42, 1.37, 1.0], ["Al", 2.39, 1.42, 1.0], ["Al", 0.0, 0.0, 3.02], ["Al", -2.46, -1.41, -1.21], ["Al", 2.45, -1.42, -1.21], ["Al", 0.01, 2.83, -1.21]]}}}, "notes": {"on all the methods": ["Charges from +1 to −1 were calculated, in a supercell of 80 atoms whose images lie 9.5 Å apart. There, at one mean-value k-point, away from Γ, VASP relaxed 35 defect structures with PBEsol, and then, with r²SCAN, the best at each charge that the defect held. A relaxation stops, often at its first step in the second functional, once it is predicted to gain under 4 meV more in the first or 8 meV in the second (16 after its first step), and that gain is counted. One that runs out of steps may have up to 50 meV left. The size correction (after Kumagai and Oba) uses a static permittivity of 9.4 to 11.4 by axis. Of the structures in PBEsol, 16 began from random distortions, at charges of +1 and −1, and two of these came to no usable end. Where PBEsol left other forms near the best there, the lowest few were relaxed in r²SCAN too. That stage found no clearly lower state that is counted.", "Only the nearest neighbours are listed, so longer bonds may be left out.", "Every value leaves out spin–orbit coupling, which in r²SCAN hardly changes the host's gap.", "The host was relaxed with its symmetry kept. On a coarser k-mesh that both codes took, VASP's gap with the supercell's PAW files differs from our DFT code's in HSE06 by −0.025 eV (−0.3%), and in DD-RSH-CAM by −0.117 eV (−1.2%). The conduction-band bottom is set by our DFT code's gap, so depths below it from VASP's cells would change by as much against VASP's own.", "DD-RSH-CAM's share of exact exchange comes from the electronic permittivity in r²SCAN, and wasn't made self-consistent. Fitted to the screening in the random-phase approximation on r²SCAN's bands, its inverse range is 1.56 Å⁻¹.", "The search can still miss a lower structure. In 91 settled defects of a random sample, twelve further random starting structures at each charge that they held lowered the least energy at some Fermi level by over 0.1 eV in 11, in r²SCAN's first supercell. The median of those falls was 0.4 eV (17% of the gap), and the largest 1.9 eV. Counting unstable charges too, 27 of 424 states fell by over 0.1 eV. This record's values include no such further random structures.", "To scale any error here, 0.1 eV is 1.2% of this crystal's gap in HSE06. The tests and other runs of ours that the methods' notes cite mostly used earlier builds of the programs."], "on r²SCAN": ["Aligned by the mean electrostatic potential, HSE06's valence-band top lies 0.88 eV below r²SCAN's, and its conduction-band bottom 0.07 eV above r²SCAN's, whose gap is 7.15 eV with the supercell's settings. Unless it is said below, a deep level stays put while those edges move, so its depth changes by that edge's shift.", "With r²SCAN, VASP also relaxed the states that are stable or nearly so in a larger supercell, of 190 atoms whose images lie 12.7 Å apart, and corrected them likewise. That changed their energies by +0.01 eV at 0, +0.06 eV at 0 with the hole trapped and −0.27 eV at −1. The results include those changes, while the structures are the first cell's. Any other charge takes the change of the nearest one that was repeated without a trapped carrier. Counting from the valence-band top, the first cell alone gave (0/−1) at 2.49 eV. A still larger cell might move (0/−1) and the formation energy by up to as much again, either way.", "At the level (0/−1) the hole is localised on a pair of O that were 2.26 Å apart. Its energy is taken from the orbital that it empties, in the distorted cell with that orbital filled, since r²SCAN would spread it out, and moves with the valence-band top from r²SCAN to HSE06. It isn't known whether the defect can turn positive, since no starting structure put a second hole into the first one's distortion.", "At a charge of −1, it has 6 O at 2.14 to 2.46 Å, where Al had 6 O at 1.86 to 1.97 Å, and lies 0.5 Å off the site. At a charge of 0 the defect has the localised hole. It is shared by two O, which close from 2.26 to 2.07 Å and hold 44% and 38% of its orbital.", "At a charge of 0 the defect can capture an electron from the conduction-band bottom, which frees 5.95 eV. The atoms then move, by 1.6 amu^½ Å in mass-weighted distance, and give 1.56 eV to phonons, so the emission peaks at 4.39 eV. That relaxation includes its change of +0.03 eV from the first supercell to the larger one in r²SCAN, since that cell changed the two charges' energies unequally. Of the first supercell's 1.53 eV, 0.50 eV is the correction for the cell's size, mostly for the ions' polarisation beyond it. The motion and its forces are only those within the cell. By the forces that set off that motion, the phonons' mean energy is 90 meV, and so the Huang–Rhys factor is 17. That makes the band 0.88 eV wide at half its height in the cold, and 0.91 eV at 300 K. The two states' parabolas cross 3.1 eV up, which is the classical barrier to capture without light. Any error in HSE06's gap passes into these energies. Stiff modes rule the phonons' mean energy, so the Huang–Rhys factor is a lower bound. In our tests of an earlier version of this method in GaN, emission peaks were 0.15 to 0.9 eV too low, or 4 to 26% of its gap.", "At a charge of +1 at least one starting structure didn't settle, or moved atoms too far out for this cell, and is left out. At a charge of +1, r²SCAN's own state would be stable. It is left out, since this method can't put a further hole's energy on the same footing as the trapped first one's, so the defect may well turn positive.", "These further numbers aren't settled. A state at a charge of +1 isn't counted, since this method can't put a further, loosely held hole on the same footing as the trapped first one. If it is counted, then by r²SCAN's own states, at +1, 0 and −1, without the trapped one, (+1/0) lies 1.35 eV above the valence-band top.", "By this method a hole also traps itself in the perfect crystal, by 0.80 eV, so no more than the rest of its depth binds it to the defect.", "O₂ is taken as no richer than at 1000 K and 1 bar, and all else is at 0 K. With the Fermi level less than 0.09 eV below the conduction-band bottom its energy is below zero, so it would form until it had pushed the Fermi level back.", "The supercell's shape and volume were held, and the strain around this Sr reaches its images, so the formation energies may be too high or too low.", "HSE06 often makes so wide a gap too narrow, by a few tenths of an eV or, in the widest, by over 2 eV, so levels may lie further from one edge or both than is given, and one just inside the true gap may be missed. The edges' error also passes into the formation energies of charged states, and of those with a shallow or localised carrier.", "The chemical potentials rest on energies at 0 K in r²SCAN, by our DFT code, of the elements, the host and any competing phases, each relaxed within its symmetry and searched for lower magnetic states in small cells. Those phases were picked from lists of known and predicted crystals by earlier calculations and learned potentials' estimates, so one may have been missed. Unmeasured cells that seem to be only the host with a little of the guest weren't counted."], "on HSE06": ["Our DFT code then relaxed the perfect cell and four of the defect's structures in HSE06, on the same lattice. The perfect cell's atoms hardly moved. The valence-band top and the gap of 8.12 eV are HSE06's by our DFT code for the crystal's own cell, whose atoms were relaxed likewise, but on a k-mesh and with its symmetry kept. That widened the gap by 0.01 eV.", "At each structure's end our DFT code searched for a lower electronic state, with the net spin free. The atoms were held in that search, so it can miss a state that is lower only once they have moved. For the states that count it found none more than 0.03 eV lower.", "With r²SCAN, VASP also relaxed the states that are stable or nearly so in a larger supercell, of 190 atoms whose images lie 12.7 Å apart, and corrected them likewise. That changed their energies by +0.06 eV at 0 and −0.27 eV at −1. HSE06 wasn't run in that cell, and its energies at those charges are given the same changes. A still larger cell might move a level by up to as much again, either way. Any other charge takes the change of the nearest one that was repeated without a trapped carrier. Where its own hole is spread and not trapped, that state takes the change of the one without it.", "As the Fermi level rises through the gap, the defect's charge goes from +1 to 0, then −1. (+1/0) lies 1.07 eV above the valence-band top and 7.05 eV below the conduction-band bottom. (0/−1) lies 1.27 eV above the valence-band top and 6.85 eV below the conduction-band bottom.", "Counting from the valence-band top, the study from r²SCAN's energies, in HSE06's gap of 8.11 eV on r²SCAN's structure, has (0/−1) at 2.16 eV. That study's energy at a charge of 0 isn't plain r²SCAN's, whose self-interaction tends to spread a carrier. The trapped hole's energy is taken from its orbital, as calculated in the same structure without that carrier.", "At a charge of −1, it has 6 O at 2.13 to 2.44 Å, where Al had 6 O at 1.86 to 1.97 Å, and lies 0.5 Å off the site. At a charge of 0, with one unpaired electron and 83% of the atoms' spin on two O, it has 6 O at 2.13 to 2.49 Å, where Al had 6 O at 1.86 to 1.97 Å, and lies 0.5 Å off the site. At a charge of +1, with two unpaired electrons and 85% of the atoms' spin on four O, it has 6 O at 2.15 to 2.45 Å, where Al had 6 O at 1.86 to 1.97 Å, and lies 0.5 Å off the site.", "The defect's own relaxation in HSE06 gained 0.26 eV at +1, 0.01 eV at 0 and 0.01 eV at −1. With self-interaction taken out, the study in r²SCAN traps a hole 2.16 eV from the valence-band top, at a charge of 0. Methods can differ by half an eV or more on such a carrier, even on one structure.", "At a charge of 0 the defect can capture an electron from the conduction-band bottom, which frees 6.85 eV. The atoms then move, by 1.7 amu^½ Å in mass-weighted distance, and give 1.70 eV to phonons, so the emission peaks at 5.15 eV. That relaxation includes its change of +0.03 eV from the first supercell to the larger one in r²SCAN, since that cell changed the two charges' energies unequally. Of the first supercell's 1.67 eV, 0.46 eV is the correction for the cell's size, mostly for the ions' polarisation beyond it. The motion and its forces are only those within the cell. By the forces that set off that motion, the phonons' mean energy is 90 meV, and so the Huang–Rhys factor is 19. That makes the band 0.92 eV wide at half its height in the cold, and 0.95 eV at 300 K. The two states' parabolas cross 3.9 eV up, which is the classical barrier to capture without light. Any error in HSE06's gap passes into these energies. Stiff modes rule the phonons' mean energy, so the Huang–Rhys factor is a lower bound. This hybrid's light, as it's calculated here, wasn't checked against measurement.", "At a charge of +1 at least one starting structure didn't settle, or moved atoms too far out for this cell, and is left out.", "No starting structure put a second hole into the first one's distortion, so a state with two may lie lower than any here, which would deepen its level or add one.", "The charge 0 is stable by only 0.10 eV, which is within this method's error, so it may not be stable at all. HSE06 often makes so wide a gap too narrow, by a few tenths of an eV or, in the widest, by over 2 eV, so levels may lie further from one edge or both than is given, and one just inside the true gap may be missed.", "The search can miss holes that are trapped on separate anions, and the hybrid was given a further start for them only where its notes say so, on one choice of atoms. So a state with several holes may lie lower than any here, by some tenths of an eV or more, which would move or add levels on the valence band's side."], "on DD-RSH-CAM": ["Our DFT code then relaxed the perfect cell and four of the defect's structures in DD-RSH-CAM, on the same lattice. The perfect cell's atoms hardly moved. The valence-band top and the gap of 9.99 eV are DD-RSH-CAM's by our DFT code for the crystal's own cell, whose atoms were relaxed likewise, but on a k-mesh and with its symmetry kept. That widened the gap by 0.01 eV. DD-RSH-CAM's share of exact exchange falls from 100% at short range to 32% at long range, which is the inverse of the crystal's electronic permittivity, and is half way between at 0.3 Å.", "At each structure's end our DFT code searched for a lower electronic state, with the net spin free. The atoms were held in that search, so it can miss a state that is lower only once they have moved. For the states that count it found none more than 0.03 eV lower.", "With r²SCAN, VASP also relaxed the states that are stable or nearly so in a larger supercell, of 190 atoms whose images lie 12.7 Å apart, and corrected them likewise. That changed their energies by +0.06 eV at 0 and −0.27 eV at −1. DD-RSH-CAM wasn't run in that cell, and its energies at those charges are given the same changes. A still larger cell might move a level by up to as much again, either way. Any other charge takes the change of the nearest one that was repeated without a trapped carrier. Where its own hole is spread and not trapped, that state takes the change of the one without it.", "As the Fermi level rises through the gap, the defect's charge goes from +1 to 0, then −1. (+1/0) lies 2.32 eV above the valence-band top and 7.67 eV below the conduction-band bottom. (0/−1) lies 2.51 eV above the valence-band top and 7.48 eV below the conduction-band bottom.", "Counting from the valence-band top, the study from r²SCAN's energies, in HSE06's gap of 8.1 eV, has (0/−1) at 2.16 eV. That puts (0/−1) 5.95 eV below HSE06's conduction-band bottom. That study's energy at a charge of 0 isn't plain r²SCAN's, whose self-interaction tends to spread a carrier. The trapped hole's energy is taken from its orbital, as calculated in the same structure without that carrier.", "At a charge of −1, it has 6 O at 2.14 to 2.44 Å, where Al had 6 O at 1.86 to 1.97 Å, and lies 0.5 Å off the site. At a charge of 0, with one unpaired electron and 89% of the atoms' spin on two O, it has 6 O at 2.15 to 2.50 Å, where Al had 6 O at 1.86 to 1.97 Å, and lies 0.5 Å off the site. At a charge of +1, with two unpaired electrons and 89% of the atoms' spin on four O, it has 6 O at 2.16 to 2.46 Å, where Al had 6 O at 1.86 to 1.97 Å, and lies 0.5 Å off the site.", "The defect's own relaxation in DD-RSH-CAM gained 0.76 eV at +1, 0.04 eV at 0 and 0.02 eV at −1. With self-interaction taken out, the study in r²SCAN traps a hole 2.16 eV from the valence-band top, at a charge of 0. Methods can differ by half an eV or more on such a carrier, even on one structure.", "At a charge of 0 the defect can capture an electron from the conduction-band bottom, which frees 7.48 eV. The atoms then move, by 1.9 amu^½ Å in mass-weighted distance, and give 1.98 eV to phonons, so the emission peaks at 5.50 eV. That relaxation includes its change of +0.03 eV from the first supercell to the larger one in r²SCAN, since that cell changed the two charges' energies unequally. Of the first supercell's 1.95 eV, 0.46 eV is the correction for the cell's size, mostly for the ions' polarisation beyond it. The motion and its forces are only those within the cell. By the forces that set off that motion, the phonons' mean energy is 93 meV, and so the Huang–Rhys factor is 21. That makes the band 1.01 eV wide at half its height in the cold, and 1.04 eV at 300 K. The two states' parabolas cross 3.8 eV up, which is the classical barrier to capture without light. Any error in DD-RSH-CAM's gap passes into these energies. Stiff modes rule the phonons' mean energy, so the Huang–Rhys factor is a lower bound. This hybrid's light, as it's calculated here, wasn't checked against measurement.", "At a charge of +1 at least one starting structure didn't settle, or moved atoms too far out for this cell, and is left out.", "No starting structure put a second hole into the first one's distortion, so a state with two may lie lower than any here, which would deepen its level or add one.", "The charge 0 is stable by only 0.09 eV, which is within this method's error, so it may not be stable at all. In our tests on oxides of Zn, Cd or main-group metals, DD-RSH-CAM's gap was usually wider than the measured one, in nine of them by 0.7 eV on average. So this gap may be too wide, and levels may lie nearer one edge or both than is given.", "The search can miss holes that are trapped on separate anions, and the hybrid was given a further start for them only where its notes say so, on one choice of atoms. So a state with several holes may lie lower than any here, by some tenths of an eV or more, which would move or add levels on the valence band's side."]}, "run_times": ["HSE06 single point, with a search for lower states, in our DFT code (80 atoms): 145 s on 8 vCPUs (AMD EPYC).", "HSE06 relaxation, with a search for lower states, in our DFT code (80 atoms): 60 s on 8 vCPUs (AMD EPYC).", "HSE06 band edges of the host in our DFT code (10 atoms): 10 s on 16 vCPUs (AMD EPYC).", "HSE06 relaxation of the host's own cell in our DFT code (10 atoms): 27 s on 8 vCPUs (Intel Xeon).", "HSE06 band edges of the host in our DFT code (10 atoms): 23 s on 8 vCPUs (AMD EPYC).", "HSE06 relaxation, with a search for lower states, in our DFT code, 4 runs (80 atoms): 19 to 55 s each on one H200.", "DD-RSH-CAM single point, with a search for lower states, in our DFT code (80 atoms): 190 s on 8 vCPUs (AMD EPYC).", "DD-RSH-CAM relaxation, with a search for lower states, in our DFT code (80 atoms): 142 s on 8 vCPUs (AMD EPYC).", "DD-RSH-CAM band edges of the host in our DFT code (10 atoms): 16 s on 16 vCPUs (AMD EPYC).", "DD-RSH-CAM relaxation of the host's own cell in our DFT code (10 atoms): 128 s on 8 vCPUs (Intel Xeon).", "DD-RSH-CAM band edges of the host in our DFT code (10 atoms): 110 s on 8 vCPUs (Intel Xeon).", "DD-RSH-CAM relaxation, with a search for lower states, in our DFT code, 4 runs (80 atoms): 18 to 55 s each on one H200.", "HSE06 single point, with a search for lower states, in our DFT code (80 atoms): 10 s on one H200.", "DD-RSH-CAM single point, with a search for lower states, in our DFT code (80 atoms): 14 s on one H200.", "HSE06 single point of a reference in our DFT code, 2 runs (1 atoms): 11 to 17 s each on 8 vCPUs (AMD EPYC).", "r²SCAN single point, with a search for lower states, in our DFT code, 3 runs (80 atoms): 42 to 74 s each on 8 vCPUs (Intel Xeon).", "r²SCAN single point of a reference in our DFT code, 2 runs (1 atoms): 3 s each on 8 vCPUs (AMD EPYC)."]}